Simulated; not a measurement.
{"formula": "SnS", "space_group": "Pnma", "property": "permittivity and refractive index", "units": {}, "notes": ["The starting structure is a measured one from the Crystallography Open Database, with 8 atoms in the primitive cell.", "A method without structure_from relaxed the crystal itself. Its time sums all of its runs on this crystal, with any search of magnetic orders. A method with structure_from starts from that ground state, whose runs its time leaves out, and so does one with relaxed_again_from, which then relaxes the crystal by its own method. Runs on elements and free atoms, which many crystals share, are mostly left out too. Machines differ, so like runs' times can differ severalfold. K-points are counted before symmetry."], "notes_on_several_methods": [{"methods": ["B3LYP", "HSE06 in our DFT code, on the structure from HSE06", "PBE0", "r²SCAN0", "r²SCANh"], "note": "The force constants come from a coarser k-mesh than usual, and are corrected by the change that r²SCAN shows between the two."}], "caution": "Some of these results are doubtful; see the notes after them.", "calculated": {"the local density approximation": [{"method": "LDA", "program": "our DFT code", "structure_from": "LDA", "calculation": "the dielectric response", "qualified_as": {"refractive index": "of the electrons alone, at long wavelengths", "birefringence": "of the electrons alone, at long wavelengths; in size"}, "caution": "Some of these results are doubtful; see the notes after them.", "values": {"static permittivity": 47.5, "electronic permittivity": 19.7, "refractive index": 4.44, "birefringence": 0.45}, "details": {"static permittivity": "a mean over directions, with 39.2 along a, 63.5 along b and 39.7 along c of the calculated Pnma cell", "electronic permittivity": "a mean over directions, with 18.3 along a, 22.3 along b and 18.5 along c of the calculated Pnma cell", "refractive index": "a mean over directions, with 4.27 along a, 4.72 along b and 4.3 along c of the calculated Pnma cell"}, "vCPU_hours": 3.4, "longest_run": "Our DFT code, LDA DFPT Γ-point phonons, permittivity and Born charges with their ground state (8 atoms, 200 k-points, 5,184-point k-mesh for the field's response in a reduced basis): 13 min on 16 vCPUs (AMD EPYC)", "notes_on_the_results": {"notes": ["In LDA, whose gaps are usually too narrow, the least direct gap is only 0.60 eV, so the index and the figures that follow from it may be too large."]}}], "GGAs": [{"method": "BLYP", "program": "our DFT code", "structure_from": "BLYP", "calculation": "the dielectric response", "qualified_as": {"refractive index": "of the electrons alone, at long wavelengths", "birefringence": "of the electrons alone, at long wavelengths; in size"}, "caution": "Some of these results are doubtful; see the notes after them.", "values": {"static permittivity": 12.8, "electronic permittivity": 7.04, "refractive index": 2.65, "birefringence": 0.472}, "details": {"static permittivity": "a mean over directions, with 7.16 along a, 17.8 along b and 13.3 along c of the calculated Pnma cell", "electronic permittivity": "a mean over directions, with 5.62 along a, 8.07 along b and 7.43 along c of the calculated Pnma cell", "refractive index": "a mean over directions, with 2.37 along a, 2.84 along b and 2.73 along c of the calculated Pnma cell"}, "vCPU_hours": 0.4, "longest_run": "Our DFT code, BLYP DFPT Γ-point phonons, permittivity and Born charges with their ground state (8 atoms, 60 k-points, 480-point k-mesh for the field's response in a reduced basis): 89 s on 16 vCPUs (AMD EPYC)", "notes_on_the_results": {"notes": ["The lowest frequency is too near zero to tell whether the crystal would distort, since for such a vibration a real one under 20 cm⁻¹ can't be told from an imaginary one.", "Its layers, chains or molecules are all but unbound in this functional, so its volume probably depends on where the relaxation stopped."]}}, {"method": "PBE", "program": "our DFT code", "structure_from": "PBE", "calculation": "the dielectric response", "qualified_as": {"refractive index": "of the electrons alone, at long wavelengths", "birefringence": "of the electrons alone, at long wavelengths; in size"}, "caution": "Some of these results are doubtful; see the notes after them.", "values": {"static permittivity": 29.6, "electronic permittivity": 13.3, "refractive index": 3.64, "birefringence": 0.204}, "details": {"static permittivity": "a mean over directions, with 25.6 along a, 37 along b and 26.3 along c of the calculated Pnma cell", "electronic permittivity": "a mean over directions, with 13 along a, 14.2 along b and 12.7 along c of the calculated Pnma cell", "refractive index": "a mean over directions, with 3.6 along a, 3.76 along b and 3.56 along c of the calculated Pnma cell"}, "vCPU_hours": 0.62, "longest_run": "Our DFT code, PBE DFPT Γ-point phonons, permittivity and Born charges with their ground state (8 atoms, 100 k-points, 1,008-point k-mesh for the field's response in a reduced basis): 2.3 min on 16 vCPUs (AMD EPYC)", "notes_on_the_results": {"notes": ["In PBE, whose gaps are usually too narrow, the least direct gap is only 1.10 eV, so the index and the figures that follow from it may be too large."]}}, {"method": "PBEsol", "program": "our DFT code", "structure_from": "PBEsol", "calculation": "the dielectric response", "qualified_as": {"refractive index": "of the electrons alone, at long wavelengths", "birefringence": "of the electrons alone, at long wavelengths; in size"}, "caution": "Some of these results are doubtful; see the notes after them.", "values": {"static permittivity": 44.9, "electronic permittivity": 18.3, "refractive index": 4.28, "birefringence": 0.406}, "details": {"static permittivity": "a mean over directions, with 36.6 along a, 59.9 along b and 38.2 along c of the calculated Pnma cell", "electronic permittivity": "a mean over directions, with 17.1 along a, 20.6 along b and 17.3 along c of the calculated Pnma cell", "refractive index": "a mean over directions, with 4.14 along a, 4.54 along b and 4.16 along c of the calculated Pnma cell"}, "vCPU_hours": 3.7, "longest_run": "Our DFT code, PBEsol DFPT Γ-point phonons, permittivity and Born charges with their ground state (8 atoms, 200 k-points, 5,184-point k-mesh for the field's response in a reduced basis): 14 min on 16 vCPUs (AMD EPYC)", "notes_on_the_results": {"notes": ["In PBEsol, whose gaps are usually too narrow, the least direct gap is only 0.65 eV, so the index and the figures that follow from it may be too large."]}}, {"method": "PBEsol", "program": "our DFT code", "structure_from": "r²SCAN+rVV10", "calculation": "the electrons' response", "qualified_as": {"electronic permittivity": "on the structure from r²SCAN+rVV10", "refractive index": "on the structure from r²SCAN+rVV10, of the electrons alone, at long wavelengths", "birefringence": "on the structure from r²SCAN+rVV10, of the electrons alone, at long wavelengths; in size"}, "values": {"electronic permittivity": 14.7, "refractive index": 3.83, "birefringence": 0.262}, "details": {"electronic permittivity": "a mean over directions, with 14.9 along a, 15.6 along b and 13.6 along c of the calculated Pnma cell", "refractive index": "a mean over directions, with 3.86 along a, 3.95 along b and 3.69 along c of the calculated Pnma cell"}, "vCPU_hours": 1.3, "longest_run": "Our DFT code, PBEsol DFPT permittivity and Born charges with their ground state (8 atoms, 120 k-points, 2,000-point k-mesh for the field's response in a reduced basis): 5.0 min on 16 vCPUs (AMD EPYC)"}, {"method": "revPBE", "program": "our DFT code", "structure_from": "revPBE", "calculation": "the dielectric response", "qualified_as": {"refractive index": "of the electrons alone, at long wavelengths", "birefringence": "of the electrons alone, at long wavelengths; in size"}, "caution": "Some of these results are doubtful; see the notes after them.", "values": {"static permittivity": 22.1, "electronic permittivity": 10.7, "refractive index": 3.28, "birefringence": 0.164}, "details": {"static permittivity": "a mean over directions, with 17.6 along a, 27.7 along b and 21 along c of the calculated Pnma cell", "electronic permittivity": "a mean over directions, with 10.3 along a, 11.4 along b and 10.4 along c of the calculated Pnma cell", "refractive index": "a mean over directions, with 3.22 along a, 3.38 along b and 3.23 along c of the calculated Pnma cell"}, "vCPU_hours": 0.6, "longest_run": "Our DFT code, revPBE DFPT Γ-point phonons, permittivity and Born charges with their ground state (8 atoms, 100 k-points, 400-point k-mesh for the field's response in a reduced basis): 2.2 min on 16 vCPUs (AMD EPYC)", "notes_on_the_results": {"notes": ["In revPBE, whose gaps are usually too narrow, the least direct gap is only 1.45 eV, so the index and the figures that follow from it may be too large."]}}, {"method": "RPBE", "program": "our DFT code", "structure_from": "RPBE", "calculation": "the dielectric response", "qualified_as": {"refractive index": "of the electrons alone, at long wavelengths", "birefringence": "of the electrons alone, at long wavelengths; in size"}, "caution": "Some of these results are doubtful; see the notes after them.", "values": {"static permittivity": 17.7, "electronic permittivity": 9.09, "refractive index": 3.01, "birefringence": 0.274}, "details": {"static permittivity": "a mean over directions, with 12.2 along a, 23 along b and 17.9 along c of the calculated Pnma cell", "electronic permittivity": "a mean over directions, with 8.24 along a, 9.89 along b and 9.14 along c of the calculated Pnma cell", "refractive index": "a mean over directions, with 2.87 along a, 3.14 along b and 3.02 along c of the calculated Pnma cell"}, "vCPU_hours": 0.9, "longest_run": "Our DFT code, RPBE DFPT Γ-point phonons, permittivity and Born charges with their ground state (8 atoms, 72 k-points, 672-point k-mesh for the field's response in a reduced basis): 3.4 min on 16 vCPUs (AMD EPYC)", "notes_on_the_results": {"notes": ["The lowest frequency is too near zero to tell whether the crystal would distort, since for such a vibration a real one under 20 cm⁻¹ can't be told from an imaginary one.", "Its layers, chains or molecules are all but unbound in this functional, so its volume probably depends on where the relaxation stopped."]}}], "GGAs with dispersion forces": [{"method": "PBE+D3", "program": "our DFT code", "structure_from": "PBE+D3", "calculation": "the dielectric response", "qualified_as": {"refractive index": "of the electrons alone, at long wavelengths", "birefringence": "of the electrons alone, at long wavelengths; in size"}, "caution": "Some of these results are doubtful; see the notes after them.", "values": {"static permittivity": 42.3, "electronic permittivity": 16.8, "refractive index": 4.1, "birefringence": 0.341}, "details": {"static permittivity": "a mean over directions, with 34.7 along a, 56.4 along b and 35.7 along c of the calculated Pnma cell", "electronic permittivity": "a mean over directions, with 15.9 along a, 18.7 along b and 15.9 along c of the calculated Pnma cell", "refractive index": "a mean over directions, with 3.99 along a, 4.32 along b and 3.98 along c of the calculated Pnma cell"}, "vCPU_hours": 1.0, "longest_run": "Our DFT code, PBE+D3 DFPT Γ-point phonons, permittivity and Born charges with their ground state (8 atoms, 200 k-points, 1,536-point non-uniform k-mesh for the field's response in a reduced basis): 3.9 min on 16 vCPUs (AMD EPYC)", "notes_on_the_results": {"notes": ["In PBE+D3, whose gaps are usually too narrow, the least direct gap is only 0.76 eV, so the index and the figures that follow from it may be too large."]}}, {"method": "revPBE+D3", "program": "our DFT code", "structure_from": "revPBE+D3", "calculation": "the dielectric response", "qualified_as": {"refractive index": "of the electrons alone, at long wavelengths", "birefringence": "of the electrons alone, at long wavelengths; in size"}, "caution": "Some of these results are doubtful; see the notes after them.", "values": {"static permittivity": 48.5, "electronic permittivity": 18.2, "refractive index": 4.26, "birefringence": 0.473}, "details": {"static permittivity": "a mean over directions, with 37 along a, 68.1 along b and 40.5 along c of the calculated Pnma cell", "electronic permittivity": "a mean over directions, with 16.7 along a, 20.8 along b and 17 along c of the calculated Pnma cell", "refractive index": "a mean over directions, with 4.09 along a, 4.56 along b and 4.12 along c of the calculated Pnma cell"}, "vCPU_hours": 2.9, "longest_run": "Our DFT code, revPBE+D3 DFPT Γ-point phonons, permittivity and Born charges with their ground state (8 atoms, 200 k-points, 5,184-point k-mesh for the field's response in a reduced basis): 11 min on 16 vCPUs (AMD EPYC)", "notes_on_the_results": {"notes": ["In revPBE+D3, whose gaps are usually too narrow, the least direct gap is only 0.68 eV, so the index and the figures that follow from it may be too large."]}}], "meta-GGAs": [{"method": "r²SCAN", "program": "our DFT code", "structure_from": "r²SCAN+rVV10", "calculation": "the dielectric response", "qualified_as": {"refractive index": "of the electrons alone, at long wavelengths", "birefringence": "of the electrons alone, at long wavelengths; in size"}, "caution": "Some of these results are doubtful; see the notes after them.", "values": {"electronic permittivity": 12.5, "refractive index": 3.53, "birefringence": 0.279}, "details": {"electronic permittivity": "a mean over directions, with 12.6 along a, 13.4 along b and 11.4 along c of the calculated Pnma cell", "refractive index": "a mean over directions, with 3.55 along a, 3.66 along b and 3.38 along c of the calculated Pnma cell"}, "vCPU_hours": 1.4, "longest_run": "Our DFT code, r²SCAN DFPT permittivity and Born charges with their ground state (8 atoms, 120 k-points, 1,024-point non-uniform k-mesh for the field's response in a reduced basis): 3.4 min on 16 vCPUs (AMD EPYC)", "time_is_shared_with": ["r²SCAN+rVV10"], "notes_on_the_results": {"notes": ["In r²SCAN, whose gaps are usually too narrow, the least direct gap is only 1.26 eV, so the index and the figures that follow from it may be too large."]}}, {"method": "r²SCAN", "program": "our DFT code", "structure_from": "r²SCAN", "calculation": "the dielectric response", "qualified_as": {"refractive index": "of the electrons alone, at long wavelengths", "birefringence": "of the electrons alone, at long wavelengths; in size"}, "caution": "Some of these results are doubtful; see the notes after them.", "values": {"static permittivity": 23.1, "electronic permittivity": 11.1, "refractive index": 3.33, "birefringence": 0.211}, "details": {"static permittivity": "a mean over directions, with 22.4 along a, 26.8 along b and 20 along c of the calculated Pnma cell", "electronic permittivity": "a mean over directions, with 11.3 along a, 11.7 along b and 10.3 along c of the calculated Pnma cell", "refractive index": "a mean over directions, with 3.36 along a, 3.42 along b and 3.21 along c of the calculated Pnma cell"}, "vCPU_hours": 0.92, "longest_run": "Our DFT code, r²SCAN DFPT Γ-point phonons, permittivity and Born charges with their ground state (8 atoms, 100 k-points, 1,008-point k-mesh for the field's response in a reduced basis): 3.4 min on 16 vCPUs (AMD EPYC)", "notes_on_the_results": {"notes": ["In r²SCAN, whose gaps are usually too narrow, the least direct gap is only 1.49 eV, so the index and the figures that follow from it may be too large."]}}, {"method": "r²SCAN with spin–orbit coupling", "program": "our DFT code", "structure_from": "r²SCAN+rVV10", "calculation": "an absorption spectrum with spin–orbit coupling", "qualified_as": {"electronic permittivity": "by independent particles and with the shift to HSE06's gap; a mean over directions", "refractive index": "by independent particles and with the shift to HSE06's gap, at long wavelengths; a mean over directions", "birefringence": "by independent particles and with the shift to HSE06's gap, at long wavelengths; in size"}, "values": {"electronic permittivity": 12.2, "refractive index": 3.5, "birefringence": 0.206}, "vCPU_hours": 7.9, "longest_run": "Our DFT code, r²SCAN+SOC single point with independent-particle optics (8 atoms, 216 k-points, 5,832-point k-mesh for the optics, 74 empty bands): 12 min on 32 vCPUs (AMD EPYC)"}, {"method": "r²SCAN+D3", "program": "our DFT code", "structure_from": "r²SCAN+D3", "calculation": "the dielectric response", "qualified_as": {"refractive index": "of the electrons alone, at long wavelengths", "birefringence": "of the electrons alone, at long wavelengths; in size"}, "caution": "Some of these results are doubtful; see the notes after them.", "values": {"static permittivity": 27.0, "electronic permittivity": 12.3, "refractive index": 3.51, "birefringence": 0.275}, "details": {"static permittivity": "a mean over directions, with 27.1 along a, 31.6 along b and 22.4 along c of the calculated Pnma cell", "electronic permittivity": "a mean over directions, with 12.5 along a, 13.2 along b and 11.3 along c of the calculated Pnma cell", "refractive index": "a mean over directions, with 3.54 along a, 3.63 along b and 3.36 along c of the calculated Pnma cell"}, "vCPU_hours": 2.0, "longest_run": "Our DFT code, r²SCAN+D3 DFPT Γ-point phonons, permittivity and Born charges with their ground state (8 atoms, 120 k-points, 1,024-point non-uniform k-mesh for the field's response in a reduced basis): 7.5 min on 16 vCPUs (AMD EPYC)", "notes_on_the_results": {"notes": ["In r²SCAN+D3, whose gaps are usually too narrow, the least direct gap is only 1.31 eV, so the index and the figures that follow from it may be too large."]}}, {"method": "r²SCAN+rVV10", "program": "our DFT code", "structure_from": "r²SCAN+rVV10", "calculation": "the dielectric response", "caution": "Some of these results are doubtful; see the notes after them.", "values": {"static permittivity": 27.6}, "details": {"static permittivity": "a mean over directions, with 27.3 along a, 32.7 along b and 22.9 along c of the calculated Pnma cell"}, "vCPU_hours": 1.4, "longest_run": "Our DFT code, r²SCAN DFPT permittivity and Born charges with their ground state (8 atoms, 120 k-points, 1,024-point non-uniform k-mesh for the field's response in a reduced basis): 3.4 min on 16 vCPUs (AMD EPYC)", "time_is_shared_with": ["r²SCAN"], "notes_on_the_results": {"notes": ["In r²SCAN, whose gaps are usually too narrow, the least direct gap is only 1.26 eV, so the index and the figures that follow from it may be too large."]}}, {"method": "r²SCAN+rVV10", "program": "VASP 6.6.1", "structure_from": "r²SCAN+rVV10", "calculation": "the dielectric response", "qualified_as": {"refractive index": "of the electrons alone, at long wavelengths", "birefringence": "of the electrons alone, at long wavelengths; in size"}, "notes": ["VASP calculated the response to a field from finite fields, and the vibrations at Γ from displacements in r²SCAN+rVV10, for the crystal as our DFT code relaxed it."], "values": {"static permittivity": 27.6, "electronic permittivity": 12.4, "refractive index": 3.53, "birefringence": 0.262}, "details": {"static permittivity": "a mean over directions, with 27.2 along a, 32.6 along b and 22.9 along c of the calculated Pnma cell", "electronic permittivity": "a mean over directions, with 12.5 along a, 13.3 along b and 11.5 along c of the calculated Pnma cell", "refractive index": "a mean over directions, with 3.53 along a, 3.65 along b and 3.39 along c of the calculated Pnma cell"}}, {"method": "r²SCAN+rVV10 with independent particles and r²SCAN+rVV10's gap", "program": "our DFT code", "structure_from": "r²SCAN+rVV10", "calculation": "an absorption spectrum", "qualified_as": {"electronic permittivity": "a mean over directions", "refractive index": "at long wavelengths; a mean over directions", "birefringence": "at long wavelengths; in size"}, "values": {"electronic permittivity": 12.9, "refractive index": 3.59, "birefringence": 0.212}, "vCPU_hours": 0.27, "longest_run": "Our DFT code, r²SCAN+rVV10 single point with independent-particle optics (8 atoms, 80 k-points, 37 empty bands): 3.7 min on 4 vCPUs (AMD EPYC)"}], "hybrid functionals": [{"method": "B3LYP", "program": "our DFT code", "structure_from": "B3LYP", "calculation": "the dielectric response", "qualified_as": {"refractive index": "of the electrons alone, at long wavelengths", "birefringence": "of the electrons alone, at long wavelengths; in size"}, "caution": "Some of these results are doubtful; see the notes after them.", "values": {"static permittivity": 12.6, "electronic permittivity": 6.8, "refractive index": 2.61, "birefringence": 0.326}, "details": {"static permittivity": "a mean over directions, with 8.17 along a, 16.7 along b and 12.8 along c of the calculated Pnma cell", "electronic permittivity": "a mean over directions, with 5.91 along a, 7.6 along b and 6.88 along c of the calculated Pnma cell", "refractive index": "a mean over directions, with 2.43 along a, 2.76 along b and 2.62 along c of the calculated Pnma cell"}, "vCPU_hours": 18, "longest_run": "Our DFT code, B3LYP DFPT Γ-point phonons with their ground state (8 atoms, 36 k-points): 14 min on 32 vCPUs (Intel Xeon)", "notes_on_the_results": {"notes": ["The lowest frequency is too near zero to tell whether the crystal would distort, since for such a vibration a real one under 20 cm⁻¹ can't be told from an imaginary one.", "Its layers, chains or molecules are all but unbound in this functional, so its volume probably depends on where the relaxation stopped."]}}, {"method": "HSE06", "program": "our DFT code", "structure_from": "HSE06", "calculation": "the dielectric response", "qualified_as": {"refractive index": "of the electrons alone, at long wavelengths", "birefringence": "of the electrons alone, at long wavelengths; in size"}, "values": {"static permittivity": 25.6, "electronic permittivity": 11.1, "refractive index": 3.34, "birefringence": 0.236}, "details": {"static permittivity": "a mean over directions, with 21.7 along a, 32.8 along b and 22.4 along c of the calculated Pnma cell", "electronic permittivity": "a mean over directions, with 10.9 along a, 12.1 along b and 10.5 along c of the calculated Pnma cell", "refractive index": "a mean over directions, with 3.3 along a, 3.47 along b and 3.24 along c of the calculated Pnma cell"}, "vCPU_hours": 25, "longest_run": "Our DFT code, HSE06 DFPT permittivity and Born charges with their ground state (8 atoms, 192 k-points): 34 min on 32 vCPUs (Intel Xeon)"}, {"method": "HSE06", "program": "our DFT code", "structure_from": "r²SCAN+rVV10", "calculation": "the electrons' response", "qualified_as": {"electronic permittivity": "on the structure from r²SCAN+rVV10", "refractive index": "on the structure from r²SCAN+rVV10, of the electrons alone, at long wavelengths", "birefringence": "on the structure from r²SCAN+rVV10, of the electrons alone, at long wavelengths; in size"}, "values": {"electronic permittivity": 11.9, "refractive index": 3.45, "birefringence": 0.259}, "details": {"electronic permittivity": "a mean over directions, with 12 along a, 12.7 along b and 11 along c of the calculated Pnma cell", "refractive index": "a mean over directions, with 3.46 along a, 3.57 along b and 3.31 along c of the calculated Pnma cell"}, "vCPU_hours": 16, "longest_run": "Our DFT code, HSE06 DFPT permittivity and Born charges with their ground state (8 atoms, 216 k-points, 288-point k-mesh for the field's response in a reduced basis, 3×3×3 k-mesh for the exact exchange in that response): 25 min on 32 vCPUs (AMD EPYC)"}, {"method": "PBE0", "program": "our DFT code", "structure_from": "PBE0", "calculation": "the dielectric response", "qualified_as": {"refractive index": "of the electrons alone, at long wavelengths", "birefringence": "of the electrons alone, at long wavelengths; in size"}, "caution": "Some of these results are doubtful; see the notes after them.", "values": {"static permittivity": 24.0, "electronic permittivity": 10.5, "refractive index": 3.25, "birefringence": 0.217}, "details": {"static permittivity": "a mean over directions, with 20.4 along a, 30.5 along b and 21 along c of the calculated Pnma cell", "electronic permittivity": "a mean over directions, with 10.3 along a, 11.4 along b and 9.94 along c of the calculated Pnma cell", "refractive index": "a mean over directions, with 3.22 along a, 3.37 along b and 3.15 along c of the calculated Pnma cell"}, "vCPU_hours": 18, "longest_run": "Our DFT code, PBE0 DFPT permittivity and Born charges with their ground state (8 atoms, 192 k-points): 18 min on 32 vCPUs (Intel Xeon)"}, {"method": "r²SCAN+rVV10 with independent particles and HSE06's gap", "program": "our DFT code", "structure_from": "r²SCAN+rVV10", "calculation": "an absorption spectrum", "qualified_as": {"electronic permittivity": "a mean over directions", "refractive index": "at long wavelengths; a mean over directions", "birefringence": "at long wavelengths; in size"}, "values": {"electronic permittivity": 12.2, "refractive index": 3.49, "birefringence": 0.199}, "vCPU_hours": 0.61, "longest_run": "Our DFT code, r²SCAN+rVV10 single point with independent-particle optics (8 atoms, 80 k-points, 37 empty bands): 3.8 min on 4 vCPUs (AMD EPYC)"}, {"method": "r²SCAN0", "program": "our DFT code", "structure_from": "r²SCAN0", "calculation": "the dielectric response", "qualified_as": {"refractive index": "of the electrons alone, at long wavelengths", "birefringence": "of the electrons alone, at long wavelengths; in size"}, "caution": "Some of these results are doubtful; see the notes after them.", "values": {"static permittivity": 19.7, "electronic permittivity": 9.39, "refractive index": 3.06, "birefringence": 0.204}, "details": {"static permittivity": "a mean over directions, with 17.5 along a, 24 along b and 17.4 along c of the calculated Pnma cell", "electronic permittivity": "a mean over directions, with 9.28 along a, 10.1 along b and 8.82 along c of the calculated Pnma cell", "refractive index": "a mean over directions, with 3.05 along a, 3.17 along b and 2.97 along c of the calculated Pnma cell"}, "vCPU_hours": 12, "longest_run": "Our DFT code, r²SCAN0 DFPT permittivity and Born charges with their ground state (8 atoms, 108 k-points): 14 min on 32 vCPUs (Intel Xeon)"}, {"method": "r²SCANh", "program": "our DFT code", "structure_from": "r²SCANh", "calculation": "the dielectric response", "qualified_as": {"refractive index": "of the electrons alone, at long wavelengths", "birefringence": "of the electrons alone, at long wavelengths; in size"}, "caution": "Some of these results are doubtful; see the notes after them.", "values": {"static permittivity": 21.7, "electronic permittivity": 10.3, "refractive index": 3.21, "birefringence": 0.215}, "details": {"static permittivity": "a mean over directions, with 19.7 along a, 26.4 along b and 19 along c of the calculated Pnma cell", "electronic permittivity": "a mean over directions, with 10.3 along a, 11 along b and 9.61 along c of the calculated Pnma cell", "refractive index": "a mean over directions, with 3.21 along a, 3.32 along b and 3.1 along c of the calculated Pnma cell"}, "vCPU_hours": 10, "longest_run": "Our DFT code, r²SCANh DFPT Γ-point phonons with their ground state (8 atoms, 36 k-points): 12 min on 16 vCPUs (Intel Xeon)"}], "GW and the Bethe–Salpeter equation": [{"method": "r²SCAN+rVV10 with independent particles and G₀W₀'s gap", "program": "our DFT code", "structure_from": "r²SCAN+rVV10", "calculation": "an absorption spectrum", "qualified_as": {"electronic permittivity": "a mean over directions", "refractive index": "at long wavelengths; a mean over directions", "birefringence": "at long wavelengths; in size"}, "notes": ["A shift to G₀W₀'s gap, with no excitons to draw the absorption back down, tends to make the index and its dispersion too low, most where the gap is wide."], "values": {"electronic permittivity": 11.6, "refractive index": 3.41, "birefringence": 0.189}, "vCPU_hours": 4.5, "longest_run": "Our DFT code, G₀W₀@r²SCAN quasiparticle energies with their ground state (8 atoms, 64 k-points, 486 bands, 100 eV screening cutoff): 7.3 min on 16 vCPUs (AMD EPYC)"}]}, "without_a_value": [{"methods": ["the dielectric response, on HSE06+D3 in our DFT code", "the dielectric response, on HSEsol in our DFT code"], "why": "It ran, and gave no value of this that we count. Its report says: This tool's values are printed only as calculated, and are too unsure to count as results. The response to a field didn't converge with the k-points of our usual mesh, and no finer one was run."}], "notes_on_the_results": {"notes_on_several_methods": [{"methods": ["LDA", "PBEsol in our DFT code, on the structure from PBEsol", "RPBE", "PBE+D3", "revPBE+D3", "r²SCAN+D3"], "note": "The k-mesh may be coarse for the vibrations. It wasn't refined further, since a small error in their forces would change the static permittivity by under 4%."}, {"methods": ["B3LYP", "HSE06 in our DFT code, on the structure from HSE06", "PBE0", "r²SCAN0", "r²SCANh"], "note": "The field's k-mesh was a little too coarse. So the response is corrected by two thirds of the change that r²SCAN shows from that mesh to a converged one, since HSE06's electronic permittivity changed by about that share in our tests."}]}}